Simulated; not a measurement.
{"formula": "Sc4C3", "space_group": "I-43d", "property": "point defect", "of": {"defect": "N on C's site"}, "method": {"name": "HSE06 supercell at one k-point, with the atoms held where r²SCAN left them after a search in PBEsol, and corrected for its size", "program": "VASP 6.6.1, with our DFT code for the band gap and the permittivities, and pydefect 0.10.1 for the correction", "known_error": "Twenty donors' levels were 0.13 eV from measured ones on average, but the eight deeper than 0.1 eV were 0.3 off and the worst 1.2."}, "notes": ["Charges from +1 to −1 were calculated, in a supercell of 56 atoms whose images lie 10.2 Å apart. There, at one mean-value k-point, away from Γ, VASP relaxed nine defect structures with PBEsol, and then, with r²SCAN, the best at each charge that the defect held. A relaxation stops, often at its first step in the second functional, once it is predicted to gain under 4 meV more in the first or 8 meV in the second, and that gain is counted. One that runs out of steps may have up to 50 meV left. The size correction (after Kumagai and Oba) uses a static permittivity of 52.", "A DX centre isn't ruled out, since the search has missed that deep state of charge −1 in other such donors. Only the nearest neighbours are listed, so longer bonds may be left out.", "A shallow level's depth isn't the hybrid's own, since the model takes its mass and permittivity from the study in r²SCAN.", "The remaining notes are on the crystal's structure and ground state.", "In an intermetallic compound, boride, carbide or silicide of a transition metal, the gap in r²SCAN can be too wide as well as too narrow."], "caution": "Some of these results are doubtful; see the notes after them.", "structure": {"cell": {"a": 7.203}, "sites": [["Sc", "16c", 0.0491, 0.0491, 0.0491], ["C", "12a", 0.375, 0, 0.25]], "relaxed_in": "r²SCAN", "starting_structure": "a calculated one from the Materials Project"}, "values": {"host_band_gap_eV": 1.01, "stable_charges": [1, 0], "further_charges_may_be_stable": true, "transition_levels": [{"charges": "+1/0", "above_valence_band_eV": 1.01, "below_conduction_band_eV": 0.0, "kind": "shallow donor"}]}, "ground_state": {"method": "r²SCAN", "program": "our DFT code", "energy_above_hull_meV_per_atom": 0, "magnetic_order": "none"}, "notes_on_the_results": {"notes": ["VASP then ran HSE06 on three of the defect's structures and on the perfect cell, with the atoms held. Those are the states that were stable in r²SCAN or might become so, and the hybrid hasn't tested any other charge. The valence-band top is the perfect cell's highest level, moved by r²SCAN's step from its k-point to the true top, and the gap of 1.0 eV is HSE06's by our DFT code.", "As the Fermi level rises through the gap, the defect's charge goes from +1 to 0. (+1/0) is shallow: no deeper state of its electron was found, and a hydrogen-like model with a calculated band mass of 0.38 free-electron masses binds it by under 0.01 eV. No negative state was found to be stable in the gap (though the crossing (+1/−1) lies only 0.19 eV inside the conduction band).", "Counting from the valence-band top, the study from r²SCAN's energies, in the same gap, has (+1/0) shallow, under 0.01 eV from the conduction-band bottom by a hydrogen-like model.", "At a charge of +1, it has 4 Sc at 2.22 Å, where C had 4 Sc at 2.25 Å.", "In HSE06 some of the charge is in a band at a charge of 0, so that state is left out.", "These further numbers aren't settled. A state at a charge of 0 isn't counted, since some of the charge is in a band. If it is counted, then by HSE06's own states, at +1, 0 and −1, (+1/0) lies 0.18 eV inside the conduction band. The energy of so spread an electron depends on the cell. At its one k-point, the perfect crystal's lowest empty level lies 0.44 eV above the conduction-band bottom, and the electron gains up to 0.18 eV by exchange with itself."]}, "run_times": {"this_property": ["Our DFT code, r²SCAN single point (14 atoms, 4×4×4 k-mesh): 8 s on 4 vCPUs (AMD EPYC).", "Our DFT code, HSE06 single point with band energies (14 atoms, 5×5×5 k-mesh, bands at 2 k-points): 63 s on 16 vCPUs (AMD EPYC).", "Our DFT code, r²SCAN single point with band energies (14 atoms, 5×5×5 k-mesh, bands at 4 k-points): 8 s on 4 vCPUs (AMD EPYC).", "Our DFT code, r²SCAN DFPT Γ-point phonons, permittivity and Born charges with their ground state (14 atoms, 6×6×6 k-mesh, 10×10×10 k-mesh for the density and further k-points of its own for the field's response): 57 s on 16 vCPUs (AMD EPYC).", "pydefect, finite-size charge corrections, 10 runs: 2 s each on 4 vCPUs, summing to 20 s.", "Its runs, timed or not, include those on the perfect crystal, and the semilocal search for the defect's structures."]}}